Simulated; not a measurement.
{"formula": "MgAuAl4Ge2", "space_group": "R-3m", "property": "Bader charges", "method": {"name": "r²SCAN, with Bader's analysis of the density", "program": "our DFT code", "known_error": "In our tests on over 100 crystals, our DFT code's and VASP's mean charges of an element differed by 0.01 e in the median, and by about 0.3 e at most, in perchlorates, where our DFT code's match a calculation with all the electrons."}, "notes": ["Sites are numbered by element in the order of the structure's list, and are given only where an element's atoms differ by 0.05 e or more.", "A Bader charge is not an oxidation state: in a salt it's usually smaller, and in an alloy it also counts how the atoms share the space.", "Our own script averages the atoms' charges, and gives any maximum of the density on a bond between two like atoms of a non-metal or metalloid to those atoms.", "Electrons between the atoms, as in an electride, count as an atom's unless the density has a maximum there.", "The values leave out spin–orbit coupling."], "structure": {"cell": {"a": 4.143, "c": 30.96}, "sites": [["Mg", "3a", 0, 0, 0], ["Au", "3b", 0, 0, 0.5], ["Al", "6c", 0, 0, 0.1962], ["Al", "6c", 0, 0, 0.4154], ["Ge", "6c", 0, 0, 0.2804]], "relaxed_in": "r²SCAN", "starting_structure": "a calculated one, made by putting other elements into a structure from the Materials Project or the Crystallography Open Database and relaxing it with the learned potential PET-OMat"}, "values": {"mean_charges_e": {"Mg": 1.61, "Au": -3.9, "Al": 1.84, "Ge": -2.53}, "charges_of_unlike_sites_e": {"Al1": 1.88, "Al2": 1.8}, "mean_basin_volumes_Å3": {"Mg": 7.1, "Au": 38.4, "Al": 8.2, "Ge": 37.6}}, "ground_state": {"method": "r²SCAN", "program": "our DFT code", "energy_above_hull_meV_per_atom": 0, "magnetic_order": "none"}, "run_times": {"this_property": ["Our DFT code, r²SCAN single point with Bader charges (8 atoms, 722 k-points): 16 s on 4 vCPUs (AMD EPYC)."]}}